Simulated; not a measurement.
{"material": "amorphous Al₆₁Zr₂₂Hf₁₁Si₆ oxide", "family": "amorphous high-κ oxides", "design": {"base": "Al", "second": "Hf", "second_percent": 11, "third": "Si", "third_percent": 6, "fourth": "Zr", "fourth_percent": 22, "nitrogen": 0}, "nominal_atomic_percent": {"Al": 22.63, "Hf": 4.08, "O": 62.89, "Si": 2.23, "Zr": 8.16}, "method": "One cell of this glass, which learned potentials quenched from the melt and DFT then relaxed. One cell's values scatter about the glass's. Springs kept the hot anions from pairing. So fast a quench leaves more disorder than a real glass has, and the composition may really crystallise or unmix. VASP then calculated the cells in r²SCAN+rVV10 at one k-point, without spin. A cell counts as relaxed if no force is over 0.15 eV/Å. A learned potential proposes how the ions follow a strain or a field, and directions in which it slides are pinned. That can leave one cell's modulus a fifth too high. The moduli are Voigt's averages, an upper bound. Neighbours are counted within 1.32 times the cation's usual distance to its three nearest anions, and their means are over the cations. The mean bond length averages each kind of bond's median. The formation energy is from the elements' crystals and molecules, whose runs had their own cutoff and k-meshes, with no correction. The electrons' responses are plain r²SCAN's. The spectrum is of independent electrons on a finer mesh, with the empty bands raised by HSE06's shift. Tauc's line is fitted where α is 30,000 to 200,000 per cm, and no gap is given where it ends well below the cells' lowest transitions. The index is at 633 nm, from ε∞ in a finite field, with that spectrum's dispersion.", "check_against_measurements": {"summary": "Against measurements on dense films and bulk glasses of oxides and oxynitrides, this method's mean error, and its root-mean-square error in a change, were: density 1% low and 5% (45 cases); Young's modulus 18% low and 21% (29 cases); index 1% high and 3% (34 cases); dielectric constant κ 3% low and 37% (76 cases); Tauc gap 13% low and 23% (31 cases, and 1 with no value). Over amorphous materials of all sorts, they were 1% high and 2% for 50 bond lengths, and 1% high and 13% for 53 coordination numbers. No formation energy or thermal conductivity was compared.", "properties": {"density": {"bar": "met", "least_change_taken_as_resolved": "12%"}, "Young's modulus": {"bar": "missed, with an error in a change of 21% (23% among films), against a bar of 11% and 64% for predicting no change", "least_change_taken_as_resolved": "26%"}, "refractive index": {"bar": "missed, with an error in a change of 4.1% among films, against a bar of 3.5% and 19% for predicting no change", "least_change_taken_as_resolved": "7%"}, "dielectric constant κ": {"bar": "missed, with an error in a change of 37% (45% among films), against a bar of 15% and 90% for predicting no change", "least_change_taken_as_resolved": "57%"}, "Tauc gap": {"bar": "missed, with an error in a change of 23%, against a bar of 9% and 39% for predicting no change", "least_change_taken_as_resolved": "26%"}, "mean bond length": {"bar": "missed, with an error in a change of 2.7% among films, against a bar of 2% and 22% for predicting no change", "least_change_taken_as_resolved": "4%"}, "mean coordination number": {"bar": "missed, with an error in a change of 13% (15% among films), against a bar of 10% and 69% for predicting no change", "least_change_taken_as_resolved": "17%"}}}, "atoms_in_the_cell": {"Al": 22, "Hf": 4, "O": 63, "Si": 3, "Zr": 8}, "density_g_per_cm3": 4.448, "youngs_modulus_gpa": 131.879, "mean_coordination": 5.081, "mean_bond_length_angstrom": 1.924, "formation_energy_ev_per_atom": -3.34, "static_dielectric_constant": 11.695, "refractive_index": 1.836, "tauc_gap_ev": 5.284, "bulk_modulus_gpa": 112.913, "shear_modulus_gpa": 50.515, "electronic_dielectric_constant": 3.297, "hse06_gap_between_levels_at_gamma_ev": 4.895, "failures": [], "structure_from_the_learned_potential": {"cubic_cell_side_angstrom": 10.539, "positions_angstrom": {"Al": [[10.41, 4.637, 10.043], [1.093, 10.061, 7.47], [2.299, 10.428, 9.75], [0.097, 1.953, 5.686], [7.845, 1.348, 5.664], [5.231, 6.634, 5.471], [8.519, 4.218, 5.68], [7.931, 5.583, 8.469], [3.259, 5.239, 6.814], [0.931, 4.88, 5.464], [2.278, 3.057, 9.202], [7.337, 9.011, 6.117], [2.851, 8.683, 1.885], [7.569, 6.093, 2.921], [6.598, 1.67, 8.267], [5.393, 7.733, 2.597], [9.627, 9.849, 4.206], [5.966, 3.911, 7.229], [2.826, 1.274, 1.376], [6.798, 9.831, 9.364], [10.412, 2.76, 1.913], [7.52, 3.518, 3.352]], "Hf": [[2.047, 8.082, 4.689], [9.766, 1.492, 8.955], [5.197, 10.478, 4.003], [6.71, 4.293, 0.157]], "O": [[6.302, 2.365, 0.853], [2.377, 10.095, 0.994], [7.805, 0.936, 9.61], [0.169, 0.984, 7.133], [8.95, 8.33, 10.06], [0.456, 3.186, 9.096], [5.627, 8.451, 9.1], [4.843, 5.112, 0.633], [2.722, 1.611, 10.159], [6.98, 9.805, 0.61], [1.765, 1.969, 5.245], [0.775, 9.55, 4.509], [7.548, 2.916, 5.043], [8.186, 1.745, 7.371], [9.399, 0.973, 4.879], [1.587, 7.648, 2.498], [2.53, 4.359, 10.334], [2.684, 4.395, 5.302], [7.627, 4.653, 1.858], [6.456, 5.903, 9.369], [6.738, 0.032, 5.51], [7.566, 4.673, 7.042], [6.586, 1.219, 3.011], [8.834, 6.842, 7.814], [0.036, 4.399, 1.231], [5.575, 0.215, 8.421], [4.098, 1.92, 4.394], [2.646, 5.069, 2.368], [2.883, 8.716, 9.27], [7.933, 9.301, 7.898], [9.205, 6.887, 2.449], [1.475, 2.025, 2.29], [0.039, 8.613, 7.893], [1.452, 5.648, 7.059], [4.186, 7.729, 1.224], [4.175, 10.321, 5.848], [3.553, 6.366, 8.385], [4.393, 0.796, 2.158], [3.124, 3.406, 7.699], [0.522, 6.237, 9.735], [8.647, 4.562, 9.713], [10.169, 3.701, 6.044], [8.681, 8.714, 5.117], [5.847, 8.066, 6.344], [6.234, 3.302, 8.911], [8.834, 2.494, 2.66], [5.052, 5.155, 6.483], [9.753, 1.776, 0.494], [9.042, 10.023, 2.444], [3.795, 2.955, 1.7], [0.757, 6.467, 4.64], [0.629, 4.098, 3.733], [6.757, 7.099, 1.561], [5.908, 6.517, 3.839], [2.154, 8.713, 6.745], [5.733, 3.558, 3.1], [3.507, 6.884, 5.59], [2.756, 0.336, 7.888], [0.588, 0.034, 9.301], [3.684, 8.873, 3.486], [8.245, 5.089, 4.215], [5.538, 2.276, 6.785], [6.302, 9.093, 3.172]], "Si": [[5.383, 2.205, 2.268], [9.1, 8.269, 8.452], [3.425, 4.46, 1.099]], "Zr": [[3.564, 1.737, 6.362], [4.75, 6.933, 9.912], [4.226, 9.219, 7.539], [2.609, 3.217, 3.693], [7.976, 1.032, 1.339], [1.557, 7.144, 8.373], [8.275, 8.438, 1.407], [0.524, 5.916, 2.642]]}}, "structure_relaxed_by_dft": {"cubic_cell_side_angstrom": 10.532, "positions_angstrom": {"Al": [[10.407, 4.641, 10.04], [1.086, 10.058, 7.477], [2.293, 10.427, 9.742], [0.102, 1.951, 5.681], [7.836, 1.346, 5.66], [5.23, 6.625, 5.471], [8.511, 4.219, 5.679], [7.931, 5.578, 8.462], [3.256, 5.23, 6.816], [0.929, 4.879, 5.458], [2.28, 3.069, 9.192], [7.345, 8.997, 6.104], [2.841, 8.675, 1.877], [7.555, 6.086, 2.922], [6.587, 1.655, 8.268], [5.378, 7.718, 2.594], [9.628, 9.846, 4.196], [5.96, 3.902, 7.231], [2.826, 1.279, 1.37], [6.787, 9.808, 9.361], [10.407, 2.762, 1.922], [7.515, 3.511, 3.35]], "Hf": [[2.048, 8.084, 4.689], [9.753, 1.507, 8.941], [5.199, 10.456, 3.993], [6.718, 4.289, 0.161]], "O": [[6.297, 2.37, 0.855], [2.381, 10.096, 0.991], [7.796, 0.926, 9.603], [0.171, 0.989, 7.129], [8.91, 8.321, 10.053], [0.466, 3.2, 9.087], [5.62, 8.433, 9.102], [4.859, 5.105, 0.649], [2.723, 1.621, 10.144], [6.956, 9.803, 0.616], [1.772, 1.987, 5.251], [0.791, 9.566, 4.488], [7.544, 2.914, 5.041], [8.18, 1.742, 7.367], [9.395, 0.971, 4.882], [1.58, 7.64, 2.483], [2.551, 4.371, 10.321], [2.69, 4.416, 5.284], [7.627, 4.645, 1.866], [6.451, 5.893, 9.351], [6.739, 0.022, 5.496], [7.558, 4.66, 7.045], [6.584, 1.217, 3.014], [8.835, 6.833, 7.799], [0.048, 4.395, 1.233], [5.566, 0.197, 8.404], [4.106, 1.917, 4.396], [2.652, 5.066, 2.375], [2.858, 8.715, 9.258], [7.916, 9.29, 7.881], [9.183, 6.893, 2.454], [1.473, 2.027, 2.287], [0.033, 8.618, 7.905], [1.448, 5.639, 7.057], [4.175, 7.715, 1.222], [4.175, 10.295, 5.833], [3.557, 6.381, 8.362], [4.391, 0.788, 2.155], [3.129, 3.41, 7.686], [0.519, 6.245, 9.741], [8.646, 4.558, 9.709], [10.162, 3.697, 6.036], [8.694, 8.7, 5.108], [5.859, 8.054, 6.334], [6.227, 3.29, 8.911], [8.831, 2.49, 2.662], [5.048, 5.147, 6.479], [9.734, 1.798, 0.487], [9.034, 10.024, 2.45], [3.794, 2.946, 1.697], [0.762, 6.47, 4.637], [0.63, 4.098, 3.731], [6.733, 7.077, 1.547], [5.899, 6.505, 3.838], [2.134, 8.711, 6.734], [5.725, 3.554, 3.109], [3.511, 6.904, 5.606], [2.758, 0.328, 7.882], [0.581, 0.05, 9.302], [3.69, 8.863, 3.474], [8.243, 5.094, 4.218], [5.538, 2.265, 6.783], [6.312, 9.07, 3.158]], "Si": [[5.376, 2.202, 2.274], [9.083, 8.264, 8.448], [3.436, 4.46, 1.107]], "Zr": [[3.574, 1.721, 6.36], [4.75, 6.91, 9.913], [4.22, 9.183, 7.524], [2.611, 3.218, 3.691], [7.971, 1.034, 1.333], [1.549, 7.147, 8.363], [8.243, 8.44, 1.419], [0.503, 5.921, 2.641]]}}, "run_times": ["melt and quench on the learned potential PET-MAD-S 1.6 (with VASP's single points, to correct its pressure), 6 runs (97 to 100 atoms): 5,903 to 8,176 s each on 4 vCPUs (AMD EPYC).", "r²SCAN+rVV10 relaxation in VASP, 6 runs (97 to 100 atoms): 294 to 685 s each on 16 vCPUs (AMD EPYC, Intel Xeon).", "r²SCAN response to a field in VASP, 4 runs (97 to 100 atoms): 847 to 1,303 s each on 16 vCPUs (AMD EPYC, Intel Xeon).", "r²SCAN+rVV10 force constants in VASP, 4 runs (97 to 100 atoms): 555 to 756 s each on 16 vCPUs (AMD EPYC, Intel Xeon).", "r²SCAN+rVV10 elastic constants in VASP, 6 runs (97 to 100 atoms): 596 to 1,908 s each on 16 vCPUs (AMD EPYC, Intel Xeon).", "HSE06 levels in VASP, 4 runs (97 to 100 atoms): 166 to 215 s each on 16 vCPUs (AMD EPYC, Intel Xeon).", "r²SCAN optical spectrum in VASP, 4 runs (97 to 100 atoms): 426 to 908 s each on 16 vCPUs (AMD EPYC, Intel Xeon)."]}